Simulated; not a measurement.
{"formula": "CuAu3Zn6", "space_group": "P2_1/m", "property": "relaxed structure and formation energy", "method": {"name": "r²SCAN", "program": "dft", "known_error": "On alloys and other crystals with few anions or none in our tests, it missed measured formation enthalpies by 0.05 eV per atom and volumes by 1.5% on average. Its competing phases and elements may have used any of our builds. Put on one zero, their energies agreed within 0.13 meV per atom in nine of ten, but about one magnetic run in fifty ended in another state."}, "notes": ["A learned potential took the relaxation's first steps, and DFT finished it. No distortion of lower symmetry was looked for, except any that an order of spins or orbitals brings, so the crystal may be unstable against one.", "The values with spin–orbit coupling rest on a further run, with no atom moved. All the others leave it out.", "The hull is built from a list of measured and predicted phases of these elements, in the same method. Most of those were relaxed by a learned potential and then loosely by DFT, which in a few left the potential's cell as it was.", "In our tests the cohesive energies of 22 transition metals missed by 0.4 eV per atom on average, and a compound carries its elements' errors in proportion.", "The states at the Fermi level are averaged over about 0.1 eV.", "A label such as Au1 counts that element's sites, in the structure's order.", "The formation energy is relative to fcc Cu, fcc Au and hcp Zn.", "Our list of phases has no other structure of this formula, so none was compared."], "values": {"formation_energy_eV_per_atom": -0.169, "energy_above_hull_meV_per_atom": 20, "cohesive_energy_eV_per_atom": 2.47, "band_gap_eV": 0.0, "states_at_fermi_level_per_eV_per_atom": 0.23, "unenhanced_sommerfeld_coefficient_mJ_per_K2_per_mol_of_atoms": 0.55, "density_g_per_cm3": 11.79, "volume_Å3_per_atom": 14.74, "magnetic_order": "none", "formation_energy_with_spin_orbit_eV_per_atom": -0.178, "band_gap_with_spin_orbit_eV": 0.0, "states_at_fermi_level_with_spin_orbit_per_eV_per_atom": 0.24, "dimensions_of_bonding": 3, "is_polar": false, "nearest_neighbours_Å": {"Cu–Zn": 2.57, "Zn–Zn": 2.59, "Au–Zn": 2.65}, "neighbours": {"Cu": "8 Zn at 2.57 to 2.72 Å, 2 Cu at 2.72 Å and 2 Au at 2.76 and 2.84 Å [anticuboctahedron]", "Au1": "9 Zn at 2.67 to 2.89 Å, 1 Cu at 2.84 Å and 2 Au at 2.91 Å [anticuboctahedron]", "Au2": "11 Zn at 2.70 to 2.84 Å and 1 Au at 2.96 Å [anticuboctahedron]", "Au3": "8 Zn at 2.65 to 2.94 Å, 1 Cu at 2.76 Å and 3 Au (2 at 2.91 and 1 at 2.96 Å) [anticuboctahedron]", "Zn1": "7 Au at 2.72 to 2.86 Å and 5 Zn at 2.74 to 2.89 Å [anticuboctahedron]", "Zn2": "7 Zn at 2.63 to 2.89 Å, 4 Au (1 at 2.65, 2 at 2.72 and 1 at 2.79 Å) and 1 Cu at 2.68 Å [anticuboctahedron]", "Zn3": "6 Zn at 2.63 to 3.01 Å, 5 Au at 2.67 to 2.94 Å and 1 Cu at 2.72 Å [anticuboctahedron]", "Zn4": "8 Zn at 2.69 to 2.86 Å and 4 Au (1 at 2.70, 1 at 2.75 and 2 at 2.76 Å) [anticuboctahedron]", "Zn5": "5 Zn at 2.59 to 3.01 Å, 3 Cu (1 at 2.61 and 2 at 2.63 Å) and 4 Au at 2.75 Å [anticuboctahedron]", "Zn6": "3 Cu (1 at 2.57 and 2 at 2.65 Å), 5 Zn at 2.59 to 2.88 Å and 4 Au (2 at 2.69, 1 at 2.84 and 1 at 2.89 Å) [anticuboctahedron]"}, "lowest_mixture_of_other_formulas": [{"formula": "Au2Zn3", "space_group": "Cmcm", "share_of_atoms": 0.727, "formation_energy_eV_per_atom": -0.211, "structure_is_from": "Alexandria"}, {"formula": "Cu5Zn8", "space_group": "I-43m", "share_of_atoms": 0.236, "formation_energy_eV_per_atom": -0.126, "structure_is_from": "the Materials Project"}, {"formula": "CuAuZn2", "space_group": "I-4m2", "share_of_atoms": 0.036, "formation_energy_eV_per_atom": -0.172, "structure_is_from": "Alexandria"}], "energy_above_that_mixture_meV_per_atom": 20}, "structure": {"cell": {"a": 7.376, "b": 4.418, "c": 9.624, "beta": 109.99}, "sites": [["Cu", "2e", 0.1014, 0.25, 0.0651], ["Au", "2e", 0.3289, 0.25, 0.8794], ["Au", "2e", 0.7007, 0.25, 0.4784], ["Au", "2e", 0.917, 0.25, 0.2705], ["Zn", "2e", 0.1047, 0.25, 0.5709], ["Zn", "2e", 0.2985, 0.25, 0.3558], ["Zn", "2e", 0.4937, 0.25, 0.1732], ["Zn", "2e", 0.4999, 0.25, 0.6666], ["Zn", "2e", 0.7253, 0.25, 0.9697], ["Zn", "2e", 0.9125, 0.25, 0.7861]], "relaxed_in": "r²SCAN", "before_relaxation": {"source": "a calculated one from the Alexandria database", "space_group": "P2_1/m", "cell": {"a": 7.498, "b": 4.485, "c": 9.829, "beta": 111.13}, "sites": [["Cu", "2e", 0.1035, 0.25, 0.0677], ["Au", "2e", 0.3313, 0.25, 0.8815], ["Au", "2e", 0.7014, 0.25, 0.4798], ["Au", "2e", 0.9162, 0.25, 0.2722], ["Zn", "2e", 0.1062, 0.25, 0.5725], ["Zn", "2e", 0.2993, 0.25, 0.3564], ["Zn", "2e", 0.4977, 0.25, 0.1761], ["Zn", "2e", 0.5008, 0.25, 0.6673], ["Zn", "2e", 0.7276, 0.25, 0.9704], ["Zn", "2e", 0.917, 0.25, 0.7884]]}}, "notes_on_the_results": {"notes": ["The CuAuZn₂ in the mixture lies 15 meV per atom below a measured form, which is in space group Fm-3m (COD 1510118).", "No lower state came from starting with parallel spins."]}, "run_times": {"relaxation_and_ground_state": ["The learned potential PET-MAD, first guess at the structure, which DFT may not use (20 atoms): 12 s on 4 vCPUs (Intel Xeon).", "r²SCAN single point (20 atoms, 36 k-points, spin-polarised): 23 s on 4 vCPUs (AMD EPYC).", "r²SCAN single point, 4 runs (20 atoms): from 8 s (120 k-points, light settings) to 19 s (320 k-points) on 16 vCPUs (AMD EPYC), summing to 53 s.", "r²SCAN relaxation, 2 runs (20 atoms): 21 s (140 k-points, 6 steps) and 33 s (320 k-points, 5 steps) on 16 vCPUs (AMD EPYC).", "r²SCAN single point with band energies (20 atoms, 144 k-points, bands at 234 k-points): 34 s on 16 vCPUs (AMD EPYC).", "r²SCAN single point with density of states (20 atoms, 72 k-points, 576-point k-mesh for the density of states): 18 s on 16 vCPUs (AMD EPYC).", "r²SCAN+SOC single point with density of states (20 atoms, 72 k-points, 576-point k-mesh for the density of states): 93 s on 16 vCPUs (AMD EPYC).", "Together these used 70 vCPU-minutes."]}}